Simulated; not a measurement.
{"material": "amorphous Al₃₈Y₃₂Si₃₀ oxynitride with 13% N", "nominal_atomic_percent": {"Al": 14.91, "N": 7.9, "O": 52.87, "Si": 11.77, "Y": 12.55}, "how_its_cells_were_made": "The learned potential PET-MAD-S 1.6 cooled 6 melts of about 102 atoms (starting temperature 3800 to 4300 K) at 84 to 94 K/ps, with its pressure corrected to DFT's, to 45% of their starting temperature, and then to 300 K in a few ps. VASP, in r²SCAN+rVV10 without spin, then relaxed each glass's atoms and volume at 0 K. Springs kept the hot anions from pairing. So fast a quench leaves more disorder than a real glass has, and the composition may really crystallise or unmix.", "cells": 6, "density": {"method": "The volume that VASP's r²SCAN+rVV10 gave after the learned potential's quench.", "known_error": "It was 4% from the measured density (root mean square) in 45 oxide glasses and dense films.", "g_per_cm3": 3.71}, "thermal_conductivity": {"method": "Calculated by the harmonic theory of Allen and Feldman, in r²SCAN+rVV10 without spin, by our plane-wave PAW DFT code. That relaxed each cell's atoms again at its volume, to 0.003 eV/Å, and found its force constants by perturbation theory, at 500 eV and Γ. They were interpolated to 4×4×4 wavevectors, with the long-ranged forces of the Born charges. A mode's diffusivity sums its couplings to the others by the heat flux, and we gave that sum's delta function a Gaussian's standard deviation of 1.3 meV, which is four spacings of the lower half of the modes. The modes have Bose–Einstein statistics, and the structure is frozen at every temperature. Anharmonicity, the long free paths of sound waves, any electrons' heat and a film's interfaces are left out.", "known_error": "It usually reads low, and it failed its check on films. For about 55 bulk oxide glasses at room temperature, it gave a median 0.8 of the measured value, and 0.65 to 1.1 for eight in ten. About a quarter of those were measured as diffusivities, which we multiplied by our own heat capacities. For 19 oxide and nitride films the median was 0.8 too, but that range was 0.5 to 1.6, and it predicted the changes between one laboratory's films no better than assuming none. In–Zn and In–Ga–Zn oxides read 0.45 to 0.75, and no oxide of Hf or Zr could be checked. Other temperatures are nearly unchecked, and the cold values can be much lower still, as Si₃N₄'s was at 100 K.", "numerical_tests": "In tests on three to fourteen oxide cells each, other k-points, a higher cutoff or HSE06 moved the value at 300 K by under 2%. Twice the atoms moved Al₂O₃'s by 2%, and SiO₂'s by −1 ± 8%. VASP's force constants, with our own sum, agreed within 3% in two cells.", "cautions": ["Some of these results are doubtful; see the notes after them."], "at_300_k_w_per_m_k": 0.92, "its_standard_error_over_the_cells": 0.01, "by_cell_at_300_k_w_per_m_k": {"1": 0.911, "2": 0.896, "3": 0.897, "4": 0.939, "5": 0.914, "6": 0.962}, "thermal_diffusivity_at_300_k_mm2_per_s": 0.419, "by_temperature_w_per_m_k": {"100 K": 0.44, "150 K": 0.626, "200 K": 0.757, "250 K": 0.851, "300 K": 0.92, "400 K": 1.01, "500 K": 1.06, "600 K": 1.09}, "notes_on_the_results": {"cautions": ["In cell 6, some interpolated modes away from Γ are imaginary, and are left out.", "In cell 6, halving or doubling the Gaussian changes the value at 100 K by 12%."]}}, "minimum_thermal_conductivity": {"method": "Cahill and Pohl's formula, for comparison, with the speeds of sound from Voigt's averages of VASP's r²SCAN+rVV10 elastic constants. For those a learned potential proposed how the ions follow a strain.", "known_error": "For about 75 oxides and nitrides, the value at 300 K was a median 1.0 times the measured one, and 0.7 to 1.6 for eight in ten. Such cells' Young's moduli average about a fifth under the measured ones, so the speeds are probably a tenth low.", "longitudinal_and_transverse_speeds_km_per_s": [6.3, 3.43], "at_300_k_w_per_m_k": 1.1, "at_high_temperature_w_per_m_k": 1.4}, "thermodynamics": {"method": "Our harmonic sums over the same r²SCAN+rVV10 modes of our DFT code, at constant volume.", "known_error": "They weren't checked against measurements. They leave out anharmonicity, expansion, the glass transition and the configurational entropy.", "heat_capacity_j_per_g_k": {"100 K": 0.213, "150 K": 0.339, "200 K": 0.443, "250 K": 0.527, "300 K": 0.593, "400 K": 0.686, "500 K": 0.744, "600 K": 0.782}, "vibrational_entropy_at_300_k_j_per_k_and_mole_of_atoms": 15.8, "zero_point_energy_mev_per_atom": 86.6}, "vibrations": {"method": "Our sums over the same harmonic r²SCAN+rVV10 modes and Allen–Feldman diffusivities of our DFT code, with the cells pooled. A participation ratio is 1 where all atoms share a mode's energy equally.", "known_error": "They weren't checked against measurements. In four cells of various glasses, VASP's wavenumbers agreed within about 5 cm⁻¹ (root mean square). So small a cell describes the lowest band poorly, and overstates a localised mode's participation ratio.", "columns": ["per cent of the modes", "their mean diffusivity in mm²/s", "per cent of the conductivity at 300 K", "their mean participation ratio at Γ", "per cent of the infrared intensity at Γ, by the Born charges of every cell"], "by_wavenumber_per_cm": {"0 to 100": [5.2, 0.836, 15.5, 0.22, 0.8], "100 to 200": [14.8, 0.551, 27.8, 0.33, 4.0], "200 to 300": [15.0, 0.432, 20.6, 0.45, 6.9], "300 to 400": [13.8, 0.374, 14.8, 0.44, 9.2], "400 to 500": [11.8, 0.336, 9.8, 0.4, 12.1], "500 to 600": [9.3, 0.28, 5.4, 0.34, 9.1], "600 to 700": [7.3, 0.203, 2.5, 0.27, 8.9], "700 to 800": [6.1, 0.162, 1.3, 0.17, 11.7], "800 to 900": [6.4, 0.147, 1.0, 0.13, 15.6], "900 to 1000": [6.2, 0.178, 0.9, 0.14, 12.2], "1000 to 1100": [3.4, 0.176, 0.4, 0.08, 8.1], "1100 to 1200": [0.7, 0.101, 0.0, 0.04, 1.3], "1200 to 1300": [0.1, 0.015, 0.0, 0.02, 0.1]}}, "dielectric_response": {"method": "Perturbation theory in r²SCAN+rVV10 by our DFT code, on a shifted 2×2×2 mesh, with the ions' part from the harmonic modes at Γ. One soft mode can dominate that part in a cell, so these are medians over every cell.", "known_error": "These weren't themselves checked against measurements. In 356 oxide cells both constants were a median 2% above those of a method in VASP, whose static constant erred by about 25% against measured oxides. That one was 1.6 to 1.8 times too high for five of nine films with much La or Zr, and only 0.4 to 0.6 of the four highest measured constants, those of Nb₂O₅, SrTa₂O₆, LaLuO₃ and a bismuth borate.", "electronic_dielectric_constant": 3.21, "static_dielectric_constant": 10.5, "mean_born_charges_e": {"Al": 2.7, "N": -2.27, "O": -1.98, "Si": 3.13, "Y": 3.66}}, "run_times": ["r²SCAN+rVV10 relaxation, perturbation theory with a field and Allen–Feldman sums in our DFT code, 6 runs (102 atoms): 398 to 454 s each on 16 vCPUs (AMD EPYC)."]}